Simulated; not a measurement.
{"formula": "YScF6", "space_group": "Fm-3m", "property": "Seebeck coefficient against doping and temperature", "of": {"carriers": "electrons"}, "method": {"name": "Boltzmann equation at a constant relaxation time, on HSE06's bands with spin–orbit coupling, as our own script fitted them to its levels and r²SCAN's", "program": "The DFT code and BoltzTraP2 26.3.1", "known_error": "In our only tests with gaps over 1 eV in r²SCAN, on three oxides and TiCoSb, whose gaps reach 2.2 eV, it fell short of all 14 measured coefficients, typically by a third."}, "notes": ["BoltzTraP2 interpolated the bands from 59 k-points that symmetry leaves distinct, and misses further points near the edges by about 1 meV.", "Each mass is that of one parabolic band with as many electrons and the same conductivity or Seebeck coefficient.", "While one sign of carrier conducts, the coefficient depends on how the relaxation time changes with energy, and not on its length. The second set of values has scattering in proportion to the density of states, which in doped crystals missed measurements by more, nearly always falling short, and sometimes had the wrong sign.", "Doping only moves the Fermi level in the static crystal's bands, which is crude at 10²¹ per cm³. Phonon drag and polarons are left out, and whether the crystal can be so doped or so heated isn't calculated.", "The remaining notes are on the crystal's structure and ground state.", "The gap of a halide in r²SCAN is typically 25 to 35% too narrow, by our tests."], "caution": "Some of these results are doubtful; see the notes after them.", "values": {"net_doping_per_cm3": [1e+18, 1e+19, 1e+20, 1e+21], "seebeck_coefficient_microvolt_per_K": {"300 K": [-746, -548, -351, -164], "600 K": [-816, -617, -419, -222], "900 K": [-845, -647, -448, -250]}, "seebeck_coefficient_with_scattering_by_density_of_states_microvolt_per_K": {"300 K": [-683, -485, -293, -134], "600 K": [-783, -585, -388, -198], "900 K": [-847, -651, -453, -262]}, "conductivity_over_relaxation_time_1e18_per_ohm_m_s": {"300 K": [0.014, 0.14, 1.4, 13], "600 K": [0.012, 0.12, 1.2, 12], "900 K": [0.011, 0.11, 1.1, 10]}, "fermi_level_above_the_conduction_band_bottom_eV": {"300 K": [-0.15, -0.09, -0.03, 0.04], "600 K": [-0.37, -0.25, -0.13, 0.0], "900 K": [-0.6, -0.42, -0.24, -0.05]}, "conductivity_mass_in_electron_masses": {"300 K": [2.1, 2.1, 2.1, 2.1], "600 K": [2.3, 2.3, 2.3, 2.3], "900 K": [2.6, 2.6, 2.6, 2.7]}, "seebeck_mass_in_electron_masses": {"300 K": [7.1, 7.1, 7.1, 7.0], "600 K": [6.1, 6.1, 6.0, 5.8], "900 K": [5.1, 5.1, 5.1, 4.9]}, "highest_power_factor_over_relaxation_time_1e10_W_per_m_K2_s": {"300 K": 36, "600 K": 60, "900 K": 65}, "doping_at_that_power_factor_per_cm3": {"300 K": 1e+21, "600 K": 1e+21, "900 K": 1e+21}, "seebeck_coefficient_at_that_power_factor_microvolt_per_K": {"300 K": -164, "600 K": -222, "900 K": -250}, "gap_of_these_bands_eV": 9.35}, "structure": {"cell": {"a": 8.383}, "sites": [["Y", "4a", 0, 0, 0], ["Sc", "4b", 0.5, 0.5, 0.5], ["F", "24e", 0.2594, 0, 0]], "relaxed_in": "r²SCAN", "starting_structure": "a calculated one from the Alexandria database"}, "ground_state": {"method": "r²SCAN", "program": "dft", "energy_above_hull_meV_per_atom": 53, "magnetic_order": "none"}, "notes_on_the_results": {"notes": ["The bands are r²SCAN's, corrected by a fit to HSE06's own levels at 39 k-points. Near the edges the fit misses a point that is left out of it by about 5 meV, on average.", "The bands have a gap of 9.35 eV, against a gap of 7.56 eV in r²SCAN with spin–orbit coupling.", "Within 0.3 eV of their bottom, the conduction bands have minima at Γ (one valley, shared by 2 bands), at Γ (one valley, 0.03 eV higher) and at Γ (one valley, 0.18 eV higher).", "The highest power factor is sought among the dopings of 10¹⁷ to 10²¹ per cm³ that give the coefficient the carriers' own sign, and leave the Fermi level within 0.5 eV of the gap. At 300, 600 and 900 K it is still rising at one of those limits."]}, "run_times": {"this_property": ["r²SCAN+SOC single point with band energies, 3 runs (8 atoms, 4×4×4 k-mesh): from 8 s (bands at 8 k-points) to 14 s (bands at 20 k-points) on 4 vCPUs (Intel Xeon), summing to 35 s.", "r²SCAN+SOC single point with band energies (8 atoms, 4×4×4 k-mesh, bands at 51 k-points): 13 s on 16 vCPUs (Intel Xeon).", "Gaussian-process model of a hybrid's correction to the bands, 3 runs: 2 s each on 4 vCPUs (AMD EPYC), summing to 6 s.", "HSE06+SOC single point with band energies, 2 runs (8 atoms, 4×4×4 k-mesh, light settings): 70 s (bands at 18 k-points) and 1.8 min (bands at 13 k-points) on 16 vCPUs (Intel Xeon).", "BoltzTraP2, band interpolation and Boltzmann transport (8 atoms, 17 bands, 59 irreducible k-points): 9 s on 4 vCPUs (AMD EPYC).", "BoltzTraP2, band interpolation and search for valleys (8 atoms, 17 bands, 59 irreducible k-points): 2 s on 4 vCPUs (AMD EPYC).", "Together these used 54 vCPU-minutes."]}}